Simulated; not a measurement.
{"formula": "BaAg3S3", "space_group": "P6_3/m", "property": "relaxed structure and formation energy", "method": {"name": "r²SCAN+rVV10", "program": "dft"}, "notes": ["A learned potential took the relaxation's first steps, and DFT finished it. No distortion of lower symmetry was looked for, except any that an order of spins or orbitals brings, so the crystal may be unstable against one.", "The hull is built from a list of measured and predicted phases of these elements, in the same method. Most of those were relaxed by a learned potential and then loosely by DFT, which in a few left the potential's cell as it was.", "In our tests the cohesive energies of 22 transition metals missed by 0.4 eV per atom on average, and a compound carries its elements' errors in proportion.", "The states at the Fermi level are averaged over about 0.1 eV.", "The formation energy is relative to fcc Ag, bcc Ba and orthorhombic S₈.", "Our list of phases has no other structure of this formula, so none was compared."], "structure": {"cell": {"a": 9.904, "c": 4.186}, "sites": [["Ag", "6h", 0.3314, 0.0348, 0.25], ["Ba", "2c", "1/3", "2/3", 0.25], ["S", "6h", 0.4132, 0.3105, 0.25]], "relaxed_in": "r²SCAN+rVV10", "before_relaxation": {"source": "a calculated one from the Alexandria database", "space_group": "P6_3/m", "cell": {"a": 10.364, "c": 4.121}, "sites": [["Ag", "6h", 0.3312, 0.0284, 0.25], ["Ba", "2c", "1/3", "2/3", 0.25], ["S", "6h", 0.4135, 0.2946, 0.25]]}}, "values": {"formation_energy_eV_per_atom": -0.682, "energy_above_hull_meV_per_atom": 123, "cohesive_energy_eV_per_atom": 3.68, "band_gap_eV": 0.0, "states_at_fermi_level_per_eV_per_atom": 0.41, "unenhanced_sommerfeld_coefficient_mJ_per_K2_per_mol_of_atoms": 0.96, "density_g_per_cm3": 5.2, "volume_Å3_per_atom": 25.4, "magnetic_order": "none", "dimensions_of_bonding": 3, "is_polar": false, "nearest_neighbours_Å": {"Ag–S": 2.43, "Ba–S": 3.19}, "neighbours": {"Ag": "4 S (1 at 2.43, 2 at 2.45 and 1 at 3.26 Å) [AgS₃ trigonal plane]", "Ba": "6 S at 3.19 Å [BaS₆ trigonal prism; 3 more S at 3.98 Å]", "S": "4 Ag (1 at 2.43, 2 at 2.45 and 1 at 3.26 Å) and 2 Ba at 3.19 Å"}, "shortest_distances_of_other_pairs_Å": {"Ag–Ba": 3.66, "Ag–Ag": 3.76}, "lowest_mixture_of_other_formulas": [{"formula": "BaAg8S5", "space_group": "P2_1/m", "share_of_atoms": 0.5, "formation_energy_eV_per_atom": -0.47, "structure_is_from": "the Materials Project"}, {"formula": "BaAg2S2", "space_group": "R-3", "share_of_atoms": 0.357, "formation_energy_eV_per_atom": -1.068, "structure_is_from": "our own calculations"}, {"formula": "BaS3", "space_group": "P-42_1m", "share_of_atoms": 0.143, "formation_energy_eV_per_atom": -1.321, "structure_is_from": "the Materials Project"}], "energy_above_that_mixture_meV_per_atom": 123}, "notes_on_the_results": {"notes": ["Through its 4 S, Ag shares edges with 2 Ag and 3 Ba, and corners with 8 Ag (Ag–S–Ag 101 to 147°) and 2 Ba. Through its 6 S, Ba shares faces with 2 Ba, edges with 9 Ag, and corners with 6 Ag.", "The BaAg₂S₂ in the mixture lies 15 meV per atom below a measured form, which is in space group P-3m1 (COD 1509711).", "No lower state came from starting with parallel spins."], "on_the_method": {"known_error": "On compounds with a large volume per atom in our tests, it missed measured formation enthalpies by 0.06 eV per atom and volumes by 1.7% on average. Its competing phases and elements may have used any of our builds. Put on one zero, their energies agreed within 0.13 meV per atom in nine of ten, but about one magnetic run in fifty ended in another state."}}, "run_times": {"relaxation_and_ground_state": ["The learned potential PET-MAD, first guess at the structure, which DFT may not use (14 atoms): 26 s on 4 vCPUs (AMD EPYC).", "r²SCAN+rVV10 single point, 2 runs (14 atoms): 25 s (144 k-points, light settings) and 33 s (54 k-points, spin-polarised) on 4 vCPUs (Intel Xeon).", "r²SCAN+rVV10 single point, 3 runs (14 atoms): from 5 s to 13 s (both of those: 144 k-points, spin-polarised, light settings) on 16 vCPUs, summing to 30 s.", "r²SCAN+rVV10 relaxation (14 atoms, 144 k-points, 6 steps): 9 s on 16 vCPUs (AMD EPYC).", "r²SCAN+rVV10 single point with band energies (14 atoms, 160 k-points, bands at 109 k-points): 14 s on 16 vCPUs (AMD EPYC).", "Together these used 20 vCPU-minutes."]}}